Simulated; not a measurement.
{"formula": "Y3PN5", "space_group": "I4/mcm", "property": "optical response and colour of a metal", "method": {"name": "r²SCAN", "program": "dft", "known_error": "In our tests on 21 metals, its reflectance near 633 nm missed the measured one by 4 percentage points in the median, but by 19 to 28 in copper, TiN and AuAl₂, and in an earlier test by 38 in VN."}, "notes": ["The spectrum is that of independent particles, without local fields or spin–orbit coupling. The free electrons' damping isn't calculated, but taken as 0.1 eV. The transitions between bands are smeared by 0.1 eV, and their lifetimes, which would smooth peaks and dips, are left out.", "A reflectance is a flat surface's at normal incidence, and the colour is that of its mirror reflection in daylight. They and ε are means over polarisations. The film is free-standing and has that mean ε, and the sunlight is AM1.5G. The sphere is far smaller than the wavelength, and a value for a range is a mean over photon energy. The dip is the lowest clear local minimum from 390 to 750 nm, and its place is only rough.", "These are the figures of the magnetic order that is given, and can change much with that order. The plasma energy and colour can be far off if the moments are false.", "The lowest plasmon is taken as the first energy at which ε₁ rises through zero with an ε₂ under 2, or under 5 if that zero is sharp. The strongest peak of energy loss can lie far higher."], "caution": "The crystal's structure or ground state is in some doubt; see the notes after the results.", "values": {"unscreened_plasma_energy_of_free_electrons_eV": 2.54, "least_unscreened_plasma_energy_over_polarisations_eV": 2.46, "polarisation_of_plasmon_and_onset": "none, as they are those of the mean ε", "lowest_plasmon_eV": 1.35, "interband_onset_eV": null, "width_of_clear_window_above_plasmon_eV": 0.0, "reflectance_percent": {"450 nm": 16, "550 nm": 14, "633 nm": 10, "650 nm": 9}, "permittivity_at_633_nm": {"ε1": 3.5, "ε2": 0.95}, "dip_in_reflectance": {"wavelength_nm": 710, "reflectance_percent": 8}, "interband_ε2": {"0.5 eV": 8.6, "0.75 eV": 8.2, "1 eV": 4.6, "1.25 eV": 1.8, "1.5 eV": 1.5, "2 eV": 0.85, "3 eV": 0.74, "5 eV": 6.0}, "colour_CIELAB": {"L*": 43, "a*": -5, "b*": -6, "C*": 8}, "sunlight_absorbed_by_an_opaque_piece_percent": 73, "daylight_through_a_10_nm_film_percent": 87, "width_of_hyperbolic_range_eV": 0.0, "absorption_of_a_small_sphere_in_water_um2_per_um3": {"400 to 700 nm": 3.8, "700 to 1350 nm": 19}, "mean_interband_ε2_from_800_to_2500_nm": 4.7}, "structure": {"cell": {"a": 6.454, "c": 10.536}, "sites": [["Y", "4a", 0, 0, 0.25], ["Y", "8h", 0.1796, 0.6796, 0], ["P", "4b", 0, 0.5, 0.25], ["N", "4c", 0, 0, 0], ["N", "16l", 0.1389, 0.6389, 0.348]], "relaxed_in": "r²SCAN", "starting_structure": "a calculated one from the Alexandria database"}, "ground_state": {"method": "r²SCAN", "program": "dft", "energy_above_hull_meV_per_atom": 139, "magnetic_order": "ferromagnetic"}, "notes_on_the_results": {"notes": ["The free electrons' plasma energy is 2.54 eV (2.5 across c and 2.7 along c). With the transitions between bands, the lowest plasmon lies at 1.35 eV, where the mean ε₁ rises through zero and ε₂, with the free electrons' part, is 1.8. By axis, the lowest plasmons are: 1.35 eV across c and 1.36 eV along c.", "Up to 8 eV, the mean ε₂ of the transitions between bands has a local peak of 1.3 at 2.5 eV. It is already over 1 at 0.3 eV, the lowest energy that is looked at, so no onset is given. But it falls under 1 higher up. Counting only energies below 5 eV, it stays there longest from 1.82 eV, and that stretch ends at 2.33 eV. It is over 1 at the plasmon, so no clear window, in which it would stay under 1, opens there.", "At 633 nm, depending on the polarisation, it reflects 9% across c and 12% along c, a contrast of 3 points.", "Between 0.5 and 5 eV, a small sphere of it in water absorbs with its most prominent peak at 1.16 eV, where its cross-section for each volume is 44 μm² per μm³ and ε is −2.6 + 2.4i for the polarisation that absorbs most. The sphere's plasmon needs ε₁ near −3.5 and a small ε₂.", "The remaining notes are on the crystal's structure and ground state.", "DFT often gives a metal weak moments that the real one lacks, so this one's may not be real."]}, "run_times": {"this_property": ["r²SCAN single point with independent-particle optics (18 atoms, 432 k-points, 101 empty bands, spin-polarised): 13 min on 16 vCPUs (AMD EPYC)."]}}